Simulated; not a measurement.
{"formula": "GaVO4", "space_group": "C2/m", "property": "band gap under pressure", "method": {"name": "r²SCAN, from cells of slightly less and more volume with the shape and atoms relaxed, at 0 K", "program": "dft", "known_error": "In our tests of r²SCAN on nine mostly stiff crystals without moments, the gap's dE/d ln V was on average 1.0 eV from the measured one and its dE/dP 7 meV per GPa, though a soft crystal's error per GPa can be many times that."}, "notes": ["The remaining notes are on the crystal's structure and ground state.", "In our tests on thirteen oxides of pentavalent V, the gap in r²SCAN was from 13% narrower than the measured one to 30% wider, and more often wider."], "caution": "Some of these results are doubtful; see the notes after them.", "values": {"gap_slope_with_pressure_meV_per_GPa": null, "gap_slope_with_log_volume_eV": null, "least_direct_gap_slope_with_log_volume_eV": -0.46, "hydrostatic_bulk_modulus_GPa": 151}, "structure": {"cell": {"a": 12.028, "b": 3.615, "c": 6.548, "beta": 107.58}, "sites": [["Ga", "4i", 0.1991, 0, 0.3076], ["V", "4i", 0.0996, 0, 0.7348], ["O", "4i", 0.0488, 0, 0.3491], ["O", "4i", 0.1366, 0, 0.9978], ["O", "4i", 0.2557, 0, 0.6515], ["O", "4i", 0.3712, 0, 0.3046]], "relaxed_in": "r²SCAN", "starting_structure": "a calculated one from the Alexandria database"}, "ground_state": {"method": "r²SCAN", "program": "dft", "energy_above_hull_meV_per_atom": 24, "band_gap_eV": 2.57, "magnetic_order": "none"}, "notes_on_the_results": {"notes": ["With 2% less and more volume (steps of 0.02 in ln V), and the shape and atoms relaxed, the pressure changes by +3.34 and −2.70 GPa, which is a bulk modulus of 151 GPa. Each 1% of volume changes a by 0.23%, b by 0.14% and c by 0.62%, and the angles too.", "The r²SCAN gap changes by −11 meV when squeezed and by +20 meV when stretched. Those make no single slope. The squeezed side alone gives a dE/d ln V of 0.53 eV and the stretched side 1.02, and neither counts as a result.", "The least direct gap changes by +13 meV when squeezed and by −5 meV when stretched, so its dE/d ln V is −0.46 eV and its dE/dP is 3.0 meV per GPa. The two sides differ, so that slope is rough.", "A slope of under 1 eV in the volume is within the method's error, so even its sign is unsure.", "The remaining notes are on the crystal's structure and ground state.", "The crystal lies 24 meV per atom above another structure of this formula, one built by analogy with a form of InVO₄, in space group Cmcm."]}, "run_times": {"this_property": ["r²SCAN relaxation in a fixed cell, 9 runs (12 atoms, 288 k-points): from 12 s (4 steps) to 19 s (6 steps) on 16 vCPUs (AMD EPYC), summing to 2.3 min.", "r²SCAN single point with band energies, 3 runs (12 atoms, 80 k-points, bands at 69 k-points): 10 to 11 s each on 4 vCPUs (AMD EPYC), summing to 31 s.", "Together these used 39 vCPU-minutes."]}}